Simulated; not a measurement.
{"formula": "RaMgBiH", "space_group": "P3m1", "property": "effective masses", "method": {"name": "r²SCAN+rVV10 without spin–orbit coupling or phonons, as the bare bands' conductivity masses, averaged over each edge's carriers at 300 K", "program": "The DFT code and BoltzTraP2 26.3.1", "known_error": "Without spin–orbit coupling, masses in compounds of Tl, Pb, Bi, Po or At can be far off, and in our tests on two lead chalcogenides were about four times the measured ones or more."}, "notes": ["A carrier's mass is the harmonic mean over directions.", "The distance to the next band is the least at one k-point, among the states within 0.1 eV of the edge.", "Spin–orbit coupling on its heavy atoms can change the masses markedly.", "Spin–orbit coupling splits a degenerate valence top, and can make the holes' density-of-states mass lighter.", "The remaining notes are on the crystal's structure and ground state.", "Nearly all the compounds of Ra from which the hull is built are copies of like elements' compounds, so a missing competing phase is likelier than usual.", "Without spin–orbit coupling, the gap in r²SCAN+rVV10 of a compound of Pb, Bi or Po can be far wider than the real one, as it is in PbTe and Bi₂Te₃.", "With spin–orbit coupling a gap in r²SCAN+rVV10 is usually too narrow, so it needn't be nearer the real one than the gap without."], "structure": {"cell": {"a": 4.869, "c": 5.452}, "sites": [["Ra", "1a", 0, 0, 0], ["Mg", "1b", "1/3", "2/3", 0.4378], ["Bi", "1c", "2/3", "1/3", 0.5436], ["H", "1b", "1/3", "2/3", 0.0905]], "relaxed_in": "r²SCAN+rVV10", "starting_structure": "a guess, made by putting other elements into another crystal's structure, with its cell estimated from like compounds, by learned potentials and a fit to DFT's volumes"}, "values": {"electron_mass_mₑ": 0.25, "electron_masses_by_direction_mₑ": {"in the ab plane": 0.19, "along c": 0.77}, "electron_density_of_states_mass_mₑ": 0.43, "effective_density_of_conduction_states_at_300_K_per_cm3": 7e+18, "conduction_bottom_at": "Γ", "distance_to_the_next_conduction_band_eV": 1.31, "hole_mass_mₑ": 0.75, "hole_masses_by_direction_mₑ": {"in the ab plane": 0.53, "along c": 4.8}, "hole_density_of_states_mass_mₑ": 1.5, "effective_density_of_valence_states_at_300_K_per_cm3": 4.8e+19, "valence_top_at": "A", "distance_to_the_next_valence_band_eV": 0.0}, "ground_state": {"method": "r²SCAN+rVV10", "program": "dft", "energy_above_hull_meV_per_atom": 0, "magnetic_order": "none"}, "notes_on_the_results": {"notes": ["Two bands meet at the valence top, to within 5 meV."]}, "run_times": {"this_property": ["r²SCAN+rVV10 single point with band energies, 6 runs (4 atoms, 5×5×5 k-mesh): from 18 s (bands at 62 k-points) to 65 s (bands at 320 k-points) on 4 vCPUs (Intel Xeon), summing to 4.1 min.", "BoltzTraP2, band interpolation and Boltzmann transport (4 atoms, 4 bands, 808 irreducible k-points): 42 s on 4 vCPUs (AMD EPYC).", "Together these used 19 vCPU-minutes."]}}